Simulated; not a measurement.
{"formula": "Re3B", "space_group": "Cmcm", "property": "electric field gradients and quadrupole couplings", "method": {"name": "r²SCAN", "program": "dft", "known_error": "In our tests on 74 crystals, 83 quadrupole couplings of various elements lay typically 10% from the measured ones, and within 25% four times in five, though small ones can be far off."}, "notes": ["The gradients are for atoms at rest. Vzz is the tensor's principal value of largest size. A coupling is the size of eQVzz/h, for the isotope's tabulated quadrupole moment Q (Stone, IAEA, INDC(NDS)-0833, 2021). A site's number counts its element's sites in the structure's order. The gradients are calculated with harder PAW data than usual, which can change the gradients at elements other than Re by about a tenth.", "Spin–orbit coupling is left out, which can move the gradients at and beside Re. In our tests it moved some heavy elements' by next to nothing, and Bi's in Bi₂Se₃ by over half."], "caution": "Some of these results are doubtful; see the notes after them.", "structure": {"cell": {"a": 2.897, "b": 9.341, "c": 7.279}, "sites": [["Re", "4c", 0, 0.0754, 0.25], ["Re", "8f", 0, 0.3665, 0.0646], ["B", "4c", 0, 0.7542, 0.25]], "relaxed_in": "r²SCAN", "starting_structure": "a measured one from the Crystallography Open Database"}, "values": {"sites": {"Re1": {"Vzz_1e21_V_per_m2": 9.88, "asymmetry": 0.07, "Vzz_axis": "along b", "isotope": "187Re", "quadrupole_coupling_size_MHz": 463, "highest_NQR_line_MHz": 139}, "Re2": {"Vzz_1e21_V_per_m2": -5.97, "asymmetry": 0.71, "Vzz_axis": "at 41° to its shortest bond (to B)", "isotope": "187Re", "quadrupole_coupling_size_MHz": 280, "highest_NQR_line_MHz": 77.8}, "B": {"Vzz_1e21_V_per_m2": -0.45, "asymmetry": 0.64, "isotope": "11B", "quadrupole_coupling_size_MHz": 0.442, "highest_NQR_line_MHz": 0.236}}}, "ground_state": {"method": "r²SCAN", "program": "dft", "energy_above_hull_meV_per_atom": 0, "magnetic_order": "none"}, "notes_on_the_results": {"notes": ["By Löwdin's projections, Re1's d orbitals hold 5.92 electrons, and dxy + dx²−y² − (dxz + dyz)/2 − dz² is +0.04, with z along the axis of Vzz; Re2's d orbitals hold 5.91 electrons, and dxy + dx²−y² − (dxz + dyz)/2 − dz² is +0.02, with z along the axis of Vzz. These counts move charge from anions to cations, so they compare only between sites with like neighbours, and to about 0.03 electron. A positive imbalance makes Vzz more positive, but uneven p orbitals, which aren't counted, often outweigh it.", "At B, a coarser mesh of k-points may change the gradient by up to a quarter, or by 0.04 × 10²¹ V/m² where it is small."]}, "run_times": {"this_property": ["r²SCAN single point with electric field gradients, 2 runs (8 atoms, 800 eV cutoff): 32 s (1,920 k-points) and 50 s (4,200 k-points) on 16 vCPUs (AMD EPYC).", "r²SCAN single point (8 atoms, 864 k-points): 24 s on 4 vCPUs (AMD EPYC).", "Together these used 23 vCPU-minutes."]}}